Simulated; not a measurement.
{"subject": "Diffusion of one Ir adatom on Rh(111)", "series": ["Adatoms on Rh(111), in which the adatom changes", "Ir adatoms on metals' close-packed faces, in which the substrate's metal changes"], "substrate": "The cell has Rh₆₄ and one adatom, in 10.69 × 10.69 Å at 60°, and is 22.1 Å high. It was cut from the fcc crystal (a = 3.780 Å in PBEsol), with close-packed rows along x, and its lowest 32 atoms are held. The clean slab was relaxed in each semilocal method, also from one random shake, which found nothing lower by over 0.02 eV. No other reconstruction was tried, whatever the real face does.", "method": {"PBEsol": "Plane-wave PAW in the DFT code, with a cutoff of 420 eV (the middle of a smooth one), 3 × 3 k-points centred on Γ, Gaussian smearing of 0.15 eV extrapolated to zero, and a dipole correction. Spin is collinear, with a free moment. Each site and saddle is converged to 0.03 eV/Å on DFT's own forces, and each saddle's DFT curvature along its path is negative or nearly zero, unless a doubt says otherwise. Forces had an SCF tolerance of 1e-6 eV an atom, which is looser than the default. Each energy had the default, and the program's search for lower electronic states. In a magnetic slab that search keeps the order of the slab's moments.", "r²SCAN+rVV10": "Converged in the same way at its own lattice constant (+0.2%), with a cutoff of 570 eV. Its points began at PBEsol's, and it had no search of its own for other sites or paths.", "RPBE": "Converged in the same way at its own lattice constant (+1.9%), with a cutoff of 420 eV. Its points began at PBEsol's, and it had no search of its own for other sites or paths.", "search": "The learned potential PET-MAD-S v1.6.0, corrected to this case's 9 PBEsol points, proposed the structures. From 6 unlike places it found 2 sites and traced 2 paths between sites, and 4 exchanges with one surface atom, of which DFT followed the lowest if it came within about 0.6 eV of the hops. Every energy here is DFT's, but which sites a saddle joins, and the stability of each point in other directions, rest on that corrected potential. An exchange that DFT didn't follow can still end far below the adatom's lowest site.", "left_out": "The energies have no zero-point or thermal part, and no spin–orbit coupling. The cell is neutral, and the surface has no defects but those named."}, "known_errors": ["Against 87 measured barriers on flat faces, mostly of metals, r²SCAN+rVV10's median error is 26% (0.08 eV), more often too high than too low, which misses our mark of 20%. Between cases that share an adatom or a substrate and differ by over 0.1 eV, it has the right order in 169 of 186 pairs, with a mean error of 47% of the mean difference. The measurements have errors too, and those of different laboratories sometimes differ severalfold. On the 67 that all three have, the median errors are 25% in r²SCAN+rVV10, 26% in PBEsol and 19% in RPBE.", "Against 26 measured adsorption energies of metal atoms, nearly all on metals, r²SCAN+rVV10's median error is 26% (0.53 eV; always guessing the measured median gives 15%), and it binds too strongly in 21. That misses our mark of 10%.", "A harder search from other starts, begun on another potential, was made for 24 random cases of this sort. It changed none of 31 barriers by over 0.03 eV, and 2 more had a value in only one of the searches. Rearranged structures are only met by chance, and it met one over 0.1 eV below the usual search's lowest in 1 of those cases. In one its lowest site was 1.6 eV (20%) higher.", "In 15 random cases on flat metals, two more layers with a finer k-mesh and more vacuum changed barriers by a mean of 0.01 eV (2% of their mean size) and at most 0.03 eV, and adsorption energies by a mean of 0.04 eV (1% or less of their mean size) and at most 0.14 eV. In 1 case the larger cell gave no barrier. In one more the two cells' lowest sites were unlike structures, 2.8 eV apart.", "In 11 random cases on flat metals, a wider cell changed barriers by a mean of 0.01 eV (3% of their mean size) and at most 0.07 eV, and adsorption energies by a mean of 0.04 eV (1% of their mean size) and at most 0.11 eV. In one more the two cells' lowest sites were unlike structures, 1.1 eV apart."], "meanings": "An adsorption energy is from the clean slab and the free atom, and is negative where the atom binds. A barrier for hopping is the highest saddle on the lowest route that was found from the adatom's lowest site to a copy of it, less that site's energy. A structure counts as rearranged, and not as a site, if an atom of the slab has left its place, or if the adatom lies over 2 Å below where it would touch the slab from above (by covalent radii).", "doubts": ["Some of these results are doubtful; see the notes after them."], "energies_eV": {"barrier for hopping, in the easiest direction": {"PBEsol": 0.222, "r²SCAN+rVV10": 0.197, "RPBE": 0.204}, "adsorption energy": {"PBEsol": -5.854, "r²SCAN+rVV10": -5.158, "RPBE": -4.447}}, "agreement_between_methods": ["The barrier for hopping spans 0.025 eV among these 3 methods, or 12% of their mean size.", "The adsorption energy spans 1.407 eV among these 3 methods, or 27% of their mean size.", "They agree on the sign of each energy that more than one of them gives."], "rates_per_second": {"about": "At 25, 100, 250 and 400 °C, for crossing one copy of that saddle from the site that its barrier counts from, by transition-state theory with no tunnelling or recrossing. Every method takes PBEsol's prefactors, which treat the adatom alone, on a held slab, as a quantum harmonic oscillator. The prefactors haven't been checked against measurements, and an error of 0.1 eV in a barrier changes a rate 49-fold at 25 °C and 5.6-fold at 400 °C.", "hopping, in the easiest direction": {"prefactor": "2.1e12, 2.1e12, 2.1e12, 2.1e12 (from vibrations of 2.6, 2.6 and 4.6 THz at the site, and 3.1 and 4.7 THz across the saddle)", "PBEsol": "3.7e8, 2.1e9, 1.5e10, 4.6e10", "r²SCAN+rVV10": "9.8e8, 4.6e9, 2.6e10, 7.0e10", "RPBE": "7.5e8, 3.7e9, 2.3e10, 6.2e10", "fastest_over_slowest": "2.6, 2.2, 1.7, 1.5"}}, "routes_in_PBEsol": {"barrier for hopping, in the easiest direction": "Routes of this height span the whole plane. On the corrected potential one of them has 2 moves, of 1.5 and 1.5 Å, and advances by (-2.7, 0.0) Å."}, "sites_and_saddles_in_PBEsol": {"lowest site": {"place": "an hcp hollow (above an atom of the second layer)", "nearest_neighbours_A": "3 Rh at 2.41", "height_over_the_clean_slab's_outermost_atom_A": 1.79, "most_displaced_atom_of_the_slab": "Rh, by 0.14 Å", "adatom's_Bader_charge_e": -0.11, "adatom's_Hirshfeld_moment_muB": 0.0, "change_in_the_work_function_eV": -0.35, "atoms_around_the_adatom_A": "Ir 0.00 0.00 0.00; Rh 0.00 -1.67 -1.74; Rh -1.44 0.83 -1.74; Rh 1.44 0.83 -1.74; Rh 2.69 -1.55 -1.78; Rh -2.69 -1.55 -1.78; Rh 0.00 3.10 -1.78; Rh 0.00 0.00 -3.92"}, "saddle of the hop": {"energy_over_the_lowest_site_eV": 0.222, "place": "a bridge", "nearest_neighbours_A": "2 Rh at 2.37, 1 Rh at 2.84", "height_over_the_clean_slab's_outermost_atom_A": 1.85, "most_displaced_atom_of_the_slab": "Rh, by 0.15 Å", "adatom's_Bader_charge_e": -0.12, "adatom's_Hirshfeld_moment_muB": 0.45, "cell's_moment_muB": 0.75, "change_in_the_work_function_eV": -0.34, "adatom's_rough_share_of_the_motion_along_the_path": 0.92, "atoms_around_the_adatom_A": "Ir 0.00 0.00 0.00; Rh 0.74 1.29 -1.84; Rh -0.75 -1.28 -1.84; Rh 1.93 -1.11 -1.76; Rh -1.98 1.14 -1.77; Rh 3.35 1.18 -1.85; Rh 0.65 -3.50 -1.85; Rh -0.70 3.52 -1.85; Rh -3.39 -1.15 -1.85; Rh -0.70 0.40 -4.00"}, "other site 1": {"energy_over_the_lowest_site_eV": 0.029, "place": "an fcc hollow (above no atom of the second layer)", "nearest_neighbours_A": "3 Rh at 2.43", "height_over_the_clean_slab's_outermost_atom_A": 1.9, "most_displaced_atom_of_the_slab": "Rh, by 0.10 Å", "adatom's_Bader_charge_e": -0.12, "adatom's_Hirshfeld_moment_muB": 0.0, "change_in_the_work_function_eV": -0.36, "atoms_around_the_adatom_A": "Ir 0.00 0.00 0.00; Rh -1.39 -0.80 -1.82; Rh 0.00 1.60 -1.82; Rh 1.39 -0.80 -1.82; Rh -2.69 1.55 -1.88; Rh 2.69 1.55 -1.88; Rh 0.00 -3.11 -1.88"}}, "clean_surface": {"work_function_eV": {"PBEsol": 5.29, "r²SCAN+rVV10": 5.21, "RPBE": 4.95}, "top_layer's_d_band_centre_from_the_Fermi_level_eV": {"PBEsol": {"Rh": -1.87}}, "largest_Hirshfeld_moment_of_an_atom_muB": {"PBEsol": 0.0, "r²SCAN+rVV10": 0.5, "RPBE": 0.0}}, "free_atom": {"moment_muB": {"PBEsol": 3.0, "r²SCAN+rVV10": 3.0, "RPBE": 3.0}}, "notes_on_the_results": {"doubts": ["The methods give the adatom unlike spins at its lowest site, with 0.0 μB in PBEsol, 1.4 μB in r²SCAN+rVV10 and 0.8 μB in RPBE.", "The clean slab is magnetic in r²SCAN+rVV10 (up to 0.50 μB on an atom), but not in PBEsol and RPBE. That magnetism may be an error of the functional, which its values then carry."]}, "run_times": ["r²SCAN+rVV10 relaxation of a bulk metal in the DFT code (1 atoms): 9 s on 8 vCPUs (AMD EPYC).", "r²SCAN+rVV10 relaxation of a clean slab (64 atoms): 1,197 s on 16 vCPUs (AMD EPYC).", "PBEsol relaxation of a bulk metal in the DFT code (1 atoms): 8 s on 8 vCPUs (AMD EPYC).", "PBEsol relaxation of a clean slab, 2 runs (64 atoms): 31 to 162 s each on 16 vCPUs (AMD EPYC).", "search for sites and paths on the learned potential PET-MAD-S v1.6.0 (65 atoms): 169 s on 8 vCPUs (Intel Xeon).", "PBEsol single points that steer the search in the DFT code, 2 runs (65 atoms): 227 to 314 s each on 16 vCPUs (AMD EPYC, Intel Xeon).", "search for sites and paths on the learned potential PET-MAD-S v1.6.0, corrected to the DFT points so far, 2 runs (65 atoms): 203 to 205 s each on 8 vCPUs (AMD EPYC, Intel Xeon).", "PBEsol points that settle a minimum, and its search for lower states, in the DFT code, 2 runs (65 atoms): 875 to 941 s each on 16 vCPUs (AMD EPYC 9755, Intel Xeon).", "PBEsol points that settle a saddle, and its search for lower states, in the DFT code (65 atoms): 875 s on 16 vCPUs (Intel Xeon 6975P-C).", "PBEsol single point of a clean slab, with the search for lower states, in the DFT code (64 atoms): 168 s on 16 vCPUs (AMD EPYC).", "PBEsol states of a free atom in the DFT code (1 atoms): 30 s on 8 vCPUs (AMD EPYC).", "PBEsol single points for the adatom's vibrations in the DFT code, 2 runs (65 atoms): 198 to 392 s each on 16 vCPUs (AMD EPYC, Intel Xeon 6975P-C).", "r²SCAN+rVV10 single point of a clean slab, with the search for lower states, in the DFT code (64 atoms): 729 s on 16 vCPUs (Intel Xeon).", "r²SCAN+rVV10 states of a free atom in the DFT code (1 atoms): 242 s on 8 vCPUs (AMD EPYC).", "r²SCAN+rVV10 points that settle a minimum, and its search for lower states, in the DFT code, 2 runs (65 atoms): 770 to 1,784 s each on 16 vCPUs (AMD EPYC, AMD EPYC 9755).", "r²SCAN+rVV10 points that settle a saddle, and its search for lower states, in the DFT code (65 atoms): 829 s on 16 vCPUs (AMD EPYC).", "RPBE relaxation of a bulk metal in the DFT code (1 atoms): 8 s on 8 vCPUs (AMD EPYC).", "RPBE relaxation of a clean slab, 2 runs (64 atoms): 42 to 255 s each on 16 vCPUs (AMD EPYC).", "RPBE single point of a clean slab, with the search for lower states, in the DFT code (64 atoms): 211 s on 16 vCPUs (AMD EPYC).", "RPBE states of a free atom in the DFT code (1 atoms): 49 s on 8 vCPUs (AMD EPYC).", "RPBE points that settle a minimum, and its search for lower states, in the DFT code, 2 runs (65 atoms): 263 to 513 s each on 16 vCPUs (AMD EPYC, Intel Xeon 6975P-C).", "RPBE points that settle a saddle, and its search for lower states, in the DFT code (65 atoms): 435 s on 16 vCPUs (Intel Xeon)."]}